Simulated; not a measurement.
{"formula": "CaMgSi2O6", "space_group": "C2/c", "property": "the elastic constants, and the bulk, shear and Young's moduli", "method": {"name": "small strains, starting from the crystal as relaxed in BEEF-vdW", "program": "VASP 6.6.1", "run_in": "BEEF-vdW", "as_run": ["VASP strained the relaxed crystal, in BEEF-vdW."], "by_quantity": ["bulk modulus: BEEF-vdW, Hill's mean"], "in_general": "The cell is strained slightly along each independent direction, its atoms are relaxed, and the elastic constants are read from the stresses, in the ground state's own method and magnetic order. The moduli are Hill's means for a dense polycrystal at 0 K. They say how a perfect crystal gives at first, and nothing of when it yields or breaks. Our DFT code, VASP or ABINIT gives the forces and stresses, and our own scripts fit the constants to them. Outside our DFT code they also relax the atoms, and they correct VASP's stress for its cutoff."}, "notes": ["VASP strained the relaxed crystal, in BEEF-vdW."], "values": {"bulk_modulus_in_GPa": 100, "shear_modulus_in_GPa": 65, "Young's_modulus_in_GPa": 160}, "structure": {"cell": {"a": 9.9, "b": 9.045, "c": 5.327, "beta": 106.18}, "sites": [["Ca", "4e", 0, 0.2004, 0.25], ["Mg", "4e", 0, 0.593, 0.25], ["Si", "8f", 0.214, 0.0929, 0.768], ["O", "8f", 0.1161, 0.4121, 0.1431], ["O", "8f", 0.1376, 0.2479, 0.6794], ["O", "8f", 0.1507, 0.0165, 0.0008]], "relaxed_in": "BEEF-vdW", "starting_structure": "a measured one from the Crystallography Open Database"}, "notes_on_the_results": {"notes": ["Elastic constants in GPa (atoms relaxed under strains of about 1%, x along a and y in the plane of a and b): C₁₁ = 187, C₁₂ = 62.0, C₁₃ = 48.4, C₂₂ = 160, C₂₃ = 56.0, C₃₃ = 255, C₄₄ = 76.0, C₅₅ = 51.5, C₆₆ = 65.0, C₁₅ = 22.5, C₂₅ = 11.3, C₃₅ = 22.4, C₄₆ = 6.7.", "A polycrystal, by Hill's mean: bulk modulus 99.5 GPa, shear modulus 65.2 GPa, Young's modulus 160 GPa, Poisson's ratio 0.23."]}, "run_times": {"this_calculation": ["The learned potential PET-OMat, finite-difference Hessian to precondition DFT's relaxation, 9 runs (20 atoms): 12 to 16 s each on 4 vCPUs (AMD EPYC), summing to 2.0 min.", "VASP, BEEF-vdW relaxation in a fixed cell for the elastic constants, 9 runs (20 atoms, 90 k-points): from 2.6 min (2 steps) to 12 min (4 steps) on 32 vCPUs, summing to 59 min.", "Together these used 31 vCPU-hours."]}}